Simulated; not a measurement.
{"formula": "BaSrAuGe2Si", "space_group": "Fmmm", "property": "surface energy and work function", "of": {"face": "(1 1 1)", "termination": "AuGe, with BaSr at 0.46 Å beneath it as cut"}, "method": {"name": "r²SCAN on a slab", "program": "dft", "known_error": "In our r²SCAN tests, work functions were 0.2 eV too low on average and up to 0.7 (37 faces of 16 crystals), and five elements' mean surface energies within 21% of measurement; compounds' are untested."}, "notes": ["The surface stress is rough: in our test on one face of a metal, it went from 0.8 to 1.9 N/m with the mesh and the thickness.", "The cut breaks 7.6 Ba–Ge (3.50 Å), 3.8 Au–Ge (2.57 Å), 3.8 Ba–Au (3.55 Å), 3.8 Sr–Au (3.43 Å), 3.8 Sr–Ge (3.45 Å) and 3.8 Sr–Si (3.48 Å) bonds per nm², for the two new faces together.", "The slab is bare and stoichiometric. A learned potential (PET-OMat) chose its cut and starting positions, from which r²SCAN relaxed it. A reconstruction may have been missed, and no other thickness was tried.", "The values leave out spin–orbit coupling."], "caution": "Some of these results are doubtful; see the notes after them.", "structure": {"cell": {"a": 8.629, "b": 9.68, "c": 14.914}, "sites": [["Ba", "8h", 0, 0.2498, 0], ["Sr", "8f", 0.25, 0.25, 0.25], ["Au", "8i", 0, 0, 0.1744], ["Ge", "16n", 0.2454, 0, 0.415], ["Si", "8i", 0, 0, 0.3352]], "relaxed_in": "r²SCAN", "starting_structure": "a calculated one from the Open Quantum Materials Database", "slab": {"atoms": 24, "thickness_A": 11.8, "surface_cell": {"a": 6.48, "b": 8.62, "gamma": 109.5}}}, "values": {"surface_energy_J_per_m2": 0.64, "work_function_eV": 3.04, "tensile_surface_stress_averaged_over_directions_N_per_m": 0.3, "outer_atoms_move_out_from_slab_middle_A": {"Au": -0.47, "Ge": 0.02}}, "ground_state": {"method": "r²SCAN", "program": "dft", "energy_above_hull_meV_per_atom": 8, "magnetic_order": "none"}, "notes_on_the_results": {"notes": ["Those differ slightly, which adds to the error of any difference between the runs, and can by itself fail a check."]}, "run_times": {"this_property": ["The learned potential PET-OMat, first guess at the structure, which DFT may not use (12 atoms): 7 s on 4 vCPUs (Intel Xeon).", "The learned potential PET-OMat, screening and relaxations of candidate slabs, 3 runs (at most 112 atoms): from 29 s (1 face) to 4.5 min (13 faces) on 16 vCPUs, summing to 5.6 min.", "r²SCAN relaxation in a fixed cell, 3 runs (cell with vacuum): from 41 s (36 atoms, 25 k-points, 5 steps) to 54 s (24 atoms, 30 k-points, 6 steps) on 16 vCPUs (AMD EPYC), summing to 2.3 min.", "r²SCAN single point, 5 runs: from 15 s (12 atoms, 686 k-points) to 55 s (48 atoms, 42 k-points, cell with vacuum) on 16 vCPUs (AMD EPYC), summing to 3.2 min.", "r²SCAN single point (36 atoms, 49 k-points, cell with vacuum): 2.0 min on 16 vCPUs (AMD EPYC).", "Together these used 3.5 vCPU-hours.", "These runs were for 3 cuts of its faces together."]}}